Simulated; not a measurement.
{"material": "amorphous Ge₂₆Te₇₄", "nominal_atomic_percent": {"Ge": 26.0, "Te": 74.0}, "how_its_cells_were_made": "A learned potential (a NEP) cooled 6 melts of about 100 atoms (starting temperature 1200 K) at 0.7 K/ps, under 0.3 GPa, and another, PET-MAD, annealed them. VASP, in r²SCAN+rVV10 without spin, then relaxed each glass's atoms and volume at 0 K. The melts were cooled under a load, which was chosen to bring six trial glasses near their measured densities. So fast a quench leaves more disorder than a real glass has, and the composition may really crystallise or unmix.", "cell": "Number 4 of 6. One cell's values scatter about the glass's.", "atoms_in_the_cell": {"Ge": 26, "Te": 74}, "structure": {"method": "A learned potential's quench, last relaxed in r²SCAN+rVV10 by our DFT code.", "cubic_cell_side_angstrom": 15.181, "positions_angstrom": {"Ge": [[9.81, 12.57, 3.13], [7.3, 3.19, 13.78], [2.15, 3.21, 8.83], [0.82, 6.22, 6.99], [12.02, 3.7, 12.57], [13.92, 9.95, 10.84], [3.34, 11.69, 5.66], [9.67, 8.69, 1.45], [7.3, 13.95, 9.26], [14.9, 12.8, 13.45], [2.47, 7.85, 14.42], [8.74, 0.37, 11.73], [2.01, 13.85, 1.19], [8.76, 1.52, 6.18], [5.02, 10.43, 12.84], [14.26, 0.8, 0.17], [10.72, 9.65, 8.8], [4.36, 4.93, 11.7], [3.18, 7.89, 4.82], [11.85, 7.38, 13.52], [7.25, 11.37, 0.45], [8.74, 5.1, 6.57], [5.39, 3.39, 1.74], [13.31, 0.67, 11.13], [8.72, 8.72, 5.83], [14.42, 10.23, 6.38]], "Te": [[12.04, 9.91, 12.76], [0.68, 2.8, 3.38], [0.41, 14.14, 5.87], [7.32, 7.06, 7.45], [5.38, 0.82, 1.05], [11.15, 10.5, 4.2], [4.41, 8.81, 10.95], [9.65, 6.8, 14.64], [8.24, 4.27, 11.65], [11.19, 7.87, 6.91], [14.48, 7.49, 10.09], [3.68, 15.1, 8.18], [4.73, 2.69, 13.13], [14.64, 14.2, 2.13], [0.93, 9.24, 3.98], [8.89, 11.02, 7.58], [6.59, 10.16, 2.68], [13.71, 6.78, 0.08], [13.69, 4.1, 4.52], [2.12, 1.36, 10.59], [9.06, 13.07, 11.02], [4.16, 4.84, 9.14], [12.63, 13.6, 12.49], [0.15, 3.08, 0.69], [12.79, 11.33, 8.92], [4.62, 9.5, 6.36], [3.11, 0.6, 2.65], [8.59, 14.21, 6.95], [11.71, 14.77, 8.06], [7.31, 3.16, 7.49], [2.1, 5.97, 12.52], [14.37, 0.12, 8.76], [11.37, 2.08, 6.67], [3.64, 10.33, 15.05], [1.46, 8.36, 8.43], [5.81, 3.41, 4.26], [5.09, 12.89, 0.17], [13.41, 12.37, 5.0], [4.53, 7.23, 2.65], [1.08, 15.01, 13.81], [15.17, 8.86, 14.11], [11.22, 3.64, 15.07], [7.58, 4.46, 0.82], [2.94, 5.37, 5.7], [2.09, 6.51, 1.57], [12.26, 8.71, 2.24], [3.54, 4.35, 0.06], [6.65, 1.06, 10.33], [14.25, 6.73, 5.08], [6.46, 6.5, 11.76], [9.62, 12.44, 0.52], [11.81, 6.0, 11.3], [10.68, 14.87, 3.89], [8.22, 7.13, 3.27], [8.09, 1.41, 3.69], [0.92, 11.2, 11.76], [7.33, 9.57, 13.76], [4.79, 13.82, 5.85], [11.66, 0.93, 14.84], [8.25, 0.79, 14.26], [9.39, 9.39, 11.08], [4.95, 12.99, 12.22], [11.15, 4.89, 7.7], [15.02, 4.49, 8.69], [9.93, 5.19, 4.22], [4.96, 12.6, 9.33], [2.51, 2.19, 6.49], [7.41, 12.31, 4.16], [14.51, 11.65, 0.62], [1.23, 11.92, 7.31], [14.47, 2.8, 12.3], [6.87, 9.87, 9.52], [10.91, 1.92, 10.84], [2.47, 11.44, 3.23]]}}, "density": {"method": "The volume that VASP's r²SCAN+rVV10 gave after the learned potential's quench.", "known_error": "It was about 4% under the measured density in 32 chalcogenide glasses and films.", "g_per_cm3": 5.38}, "thermal_conductivity": {"method": "Calculated by the harmonic theory of Allen and Feldman, in r²SCAN+rVV10 without spin, by our plane-wave PAW DFT code. That relaxed the cell's atoms again at its volume, to 0.003 eV/Å, and found its force constants by perturbation theory, at 300 eV and Γ. They were interpolated to 4×4×4 wavevectors. The long-ranged forces of the Born charges are left out in this cell, where the filled and empty levels at that k-point, which may be a defect's, lie within 0.5 eV, and the levels there are smeared by 0.05 eV. A mode's diffusivity sums its couplings to the others by the heat flux, and we gave that sum's delta function a Gaussian's standard deviation of 0.27 meV, which is four spacings of the lower half of the modes. The modes have Bose–Einstein statistics, and the structure is frozen at every temperature. Anharmonicity, the long free paths of sound waves, any electrons' heat and a film's interfaces are left out.", "known_error": "It usually reads low, and it failed its check on changes. For about 35 chalcogenide glasses and films at room temperature, it gave a median of about 0.75 of the measured value, and 0.6 to 1.15 for eight in ten. Most bulk selenides read about 0.7, as did Ge₂Sb₂Te₅, the best-measured film, while one laboratory's films and two Te-rich glasses mostly read high. It followed the changes among bulk Ge–Ga–Se glasses, but among like tellurides it did worse than assuming none. Other temperatures are unchecked, and many such glasses soften or crystallise below 600 K.", "at_300_k_w_per_m_k": 0.128, "along_x_y_and_z_at_300_k_w_per_m_k": [0.109, 0.147, 0.128], "by_temperature_w_per_m_k": {"100 K": 0.121, "150 K": 0.125, "200 K": 0.127, "250 K": 0.128, "300 K": 0.128, "400 K": 0.128, "500 K": 0.129, "600 K": 0.129}}, "run_times": ["r²SCAN+rVV10 relaxation, perturbation theory and Allen–Feldman sums in our DFT code (100 atoms): 3,078 s on 16 vCPUs (AMD EPYC)."]}